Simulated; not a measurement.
{"reaction": "[ReO₂F₂(OH)(H₂O)] + HF ⇌ [ReO₂F₃(H₂O)] + H₂O", "what": "Exchange of hydroxide, oxide or water for HF, to give Re(VII) with 3 × fluoride, at a net charge of 0", "ligand": {"name": "fluoride", "as_a_neutral_molecule": "HF", "SMILES_without_its_movable_protons,_and_with_its_donors_numbered": "[F-:1]"}, "about": "An equilibrium in water at 25 °C and infinite dilution, of the sort that decides what wet etches, cleans and polishes dissolve and keep in solution. A complex here has one central atom, and is given in its lowest form found, with whatever number of bound waters that has. Ions and ligands are crossed to fill series, so many of these species would really precipitate, polymerise or react further, or form too slowly to be seen, and none of that is considered.", "series": ["Exchange of hydroxide, oxide or water for HF, to give M(VII) with 3 × fluoride, at a net charge of 0", "Exchange of hydroxide, oxide or water for L, with a charge of 0, to give Re(VII) with 3 × L, at a net charge of 0", "Exchange of hydroxide, oxide or water for HF, to give Re(VII) with n × fluoride, at a net charge of 0", "Exchange of hydroxide, oxide or water for HF, to give Re(VII) with 3 × fluoride, at a net charge of q"], "method": {"solvent": "There are two models of the water, both inside a continuum. The fuller one gives each solute 12 explicit outer waters, beyond any that are bound to its centre. The other has no outer waters. The continuum has no hydrogen bonds, and hydrates small or highly charged ions too weakly, so without outer waters a reaction that neutralises charge is often too favourable by many powers of ten.", "structures": "The learned potential OrbMol-v2, with a cheap continuum and corrections from DFT, searched the number of bound waters, the donors, the protons' places, the shape and the conformation. The lowest forms were then relaxed in B3LYP-D4 by PySCF, in C-PCM water with SMD's radii, with def2-SVP on H to F, def2-TZVP on heavier atoms (less the main groups' f functions), and diffuse functions on N, chalcogens and halogens. They were ranked by their free energy in ωB97M-V, the main method, less 8 kJ/mol for each bound water, which is our estimate of its gain from outer waters. The lowest was given outer waters, as were any close second and any likely form with one or two more bound waters, which may last only among outer ones. The lowest of those was then taken, by that method and the potential's vibrations, or by DFT's own where those were in doubt. It's used in every method. The model with no outer waters uses the form from which that cluster was begun, which needn't be its own lowest. Except under its clusters, a species is described below as it is with no outer waters.", "outer_waters": "The learned potential searched about 250 arrangements of the outer waters on that form, and B3LYP-D4 relaxed the whole of the likeliest cluster in which the solute keeps its protons and ligands. Its vibrations are from one-sided differences of DFT's forces, less the potential's estimate of their anharmonic error. A solute X has the chemical potential of X(H₂O)₁₂, less that of (H₂O)₁₂ at a twelfth of the liquid's concentration. One minimum so stands for the liquid's many arrangements. Bound waters may come off as it relaxes, which leaves more than 12 outer ones, and those further ones are subtracted at water's own chemical potential. The solute's conformation isn't searched again among the waters, so it may keep an inner hydrogen bond that they would really open. A free ligand, or an ion with only water's ligands, usually has the mean of two or three independent searches. Any CCSD(T) value with outer waters is ωB97M-V's, plus what CCSD(T) changes in the reaction without them, in which each proton is for this counted as H₃O⁺ less H₂O. There is none if a species has another form among the waters.", "free_energies": "All methods share the terms for nuclear motion: a rigid rotor with B3LYP-D4's unscaled harmonic vibrations, from differences of its forces, with Grimme's free-rotor entropy for modes under about 100 cm⁻¹. Small imaginary wavenumbers, which waters' nearly free turns often give, count as real. The terms include the spin's multiplicity and the symmetry number, which for a complex and its clusters is that of its donors on the nearest ideal polyhedron, halved if it's chiral and its ligand isn't. A linear complex has the whole molecule's, if that is larger. Other forms, conformers and orbital degeneracy aren't counted. Solutes are at 1 mol/L, and water is the pure liquid.", "stand_ins": "So it searched again, with a closed-shell element standing in for the centre, for the outer waters of [ReO₂F₂(OH)(H₂O)], and for the outer waters of [ReO₂F₃(H₂O)]. DFT relaxed both results with the real element, and the second was taken if it was clearly lower or a new form.", "energies": "Final energies are single points by PySCF, in the def2-TZVPD basis with density fitting, in SMD's continuum of water at 25 °C, with SMD18's radii for Br and I and at least 2 Å for each metal. Elements past Kr have def2's scalar-relativistic core potentials, and there is no other relativity, no spin–orbit coupling and no counterpoise correction. The second continuum is C-PCM, with 1.2 times the van der Waals radii (1.32 Å for H, and at least 2.4 Å for metals) and no surface tensions. The values in a vacuum are on the same structures. There most ions with two or more negative charges don't bind their last electrons, which only the basis holds in. CCSD(T) is a composite estimate of its basis limit in a vacuum, with ωB97M-V's solvation energy added: Hartree–Fock in quadruple zeta, MP2's correlation extrapolated from triple and quadruple zeta (both by PySCF), and Psi4's DLPNO-CCSD(T) less its local MP2 in triple zeta, with its normal cut-offs, but for a tight one on pairs and looser ones on triples. The bases are jun-cc-pV(n+d)Z for H, B to F and Al to Cl, cc-pwCVnZ for the d block, and aug-cc-pwCVnZ less its highest diffuse shell for the heavier p block, with core potentials from Cu on. The d block's outer cores and the heavier p block's d shells are correlated, and other cores are frozen. On 14 small reactions of ours, the local approximation was 0.014 eV (0.6% of their mean size) from canonical CCSD(T) on average, and at most 0.04 eV (3%), and bound every complex a little too weakly. The local approximation can err more for a metal's oxo ions than for other species. On seven such reactions it was within 0.04 eV of canonical CCSD(T) for four, and off by 1.0, 2.2 and 2.3 powers of ten for the rest, the last being for HMnO₄'s pKa with no outer waters, which it puts at −2.0 against the canonical −4.3 (about 50% off). ", "water": "With outer waters, a water molecule's chemical potential is the step from (H₂O)₁₂ to (H₂O)₁₃, by the means of about 16 searches of each. Without them, it's that of one molecule in the continuum, at 55.34 mol/L.", "properties": "Charges, spins and Wiberg's bond orders are of ωB97M-V's orbitals in SMD, in intrinsic atomic orbitals that are built on the free atoms' Hartree–Fock orbitals. The frontier levels are that calculation's too, where the lowest empty one is often a diffuse state, and the dipole is about the centre of mass.", "tests": "Of 464 species that were searched again with twice the starts, 13 came out over 14 kJ/mol lower with outer waters, which is 2.5 powers of ten in a constant, and 13 as much higher. The largest fall was 25 kJ/mol. Of 925 searches of outer waters on ions that had several, 1 ended over 25 kJ/mol above their middle one, or the lower of two. Such a stray is left out, but wouldn't be noticed in a complex with a ligand, which nearly always has only one. In 189 reactions with no outer waters, ωB97M-V/def2-QZVPPD was 2.9 kJ/mol from the main method on average (4.2% of their free energies' mean size). In 189 reactions with no outer waters, ωB97M-V by Psi4 was 0.9 kJ/mol from the main method on average (1.3% of their free energies' mean size).", "runs": "The runs below include those on rival forms, whose warnings needn't apply to the forms that are used."}, "no_value_with_outer_waters": "No cluster of [ReO₂F₂(OH)(H₂O)] lasted in DFT: in 5 attempts, a hydroxide or hydronium ion split off.", "results": [{"model": "with no outer waters", "equation": "[ReO₂F₂(OH)(H₂O)] + HF ⇌ [ReO₂F₃(H₂O)] + H₂O", "known_error": "We found too few measured constants of this sort to check it. As a rough guide, this is the check of our binding constants. Against 553 binding constants that were measured, or follow from measured constants, ωB97M-V's values with no outer waters were 9.3 powers of ten off on average (185% of their mean size), with a mean error of +9.3.", "log₁₀ K of exchange": {"ωB97M-V": 0.6, "PBE0-D3(BJ)": 0.0, "r²SCAN-D4": 0.8, "LC-ωPBE-D3(BJ)": 1.0, "CCSD(T)": 0.1}, "agreement": "The 5 methods agree in sign, and span 1.0. They share the structures and the model of the water, whose errors aren't in that spread.", "in_another_continuum": {"ωB97M-V in C-PCM": 0.0}}], "free_energy's_parts_kJ_per_mol": {"ωB97M-V energy in a vacuum": -18.6, "ωB97M-V SMD solvation": 2.5, "B3LYP-D4 nuclear motion, with spin and symmetry": 12.7, "total with no outer waters": -3.4}, "species": [{"species": "[ReO₂F₂(OH)(H₂O)]", "spin": "singlet", "coordination_number": 6, "shape": "distorted octahedral", "opposite_each_other": ["F and O", "F and OH", "H₂O and O"], "bonds_to_the_centre": [{"donor": "F", "B3LYP-D4_lengths_Å": [1.907, 1.957], "ωB97M-V_bond_orders": [0.57, 0.47]}, {"donor": "O", "B3LYP-D4_lengths_Å": [1.692, 1.698], "ωB97M-V_bond_orders": [1.72, 1.72]}, {"donor": "OH", "B3LYP-D4_lengths_Å": [1.876], "ωB97M-V_bond_orders": [0.84]}, {"donor": "H₂O", "B3LYP-D4_lengths_Å": [2.305], "ωB97M-V_bond_orders": [0.2]}], "ωB97M-V_charges_e": {"Re": 2.34, "F, on average": -0.57, "O, on average": -0.52, "OH": -0.31, "H₂O": 0.15}, "most_positive_proton": {"on": "O", "ωB97M-V_charge_e": 0.443, "B3LYP-D4_bond_length_Å": 0.973}, "ωB97M-V_levels_eV": {"highest filled": -11.928, "lowest empty": -1.35}, "ωB97M-V_dipole_D": 7.02, "ωB97M-V_SMD_solvation_energy_kJ_per_mol": -78.5, "CCSD_T1_diagnostic": 0.0214, "B3LYP-D4_zero_point_energy_kJ_per_mol": 129.1, "symmetry_number": 0.5, "searched": {"relaxations by the learned potential": 132, "constitutions ranked by DFT": 6, "forms that DFT began to relax": 6}}, {"species": "HF", "spin": "singlet", "most_positive_proton": {"on": "F", "ωB97M-V_charge_e": 0.511, "B3LYP-D4_bond_length_Å": 0.936}, "ωB97M-V_most_negative_donor's_charge_e": -0.51, "ωB97M-V_levels_eV": {"highest filled": -14.327, "lowest empty": 2.126}, "ωB97M-V_dipole_D": 2.17, "ωB97M-V_SMD_solvation_energy_kJ_per_mol": -17.9, "CCSD_T1_diagnostic": 0.01, "B3LYP-D4_zero_point_energy_kJ_per_mol": 23.4, "symmetry_number": 1, "searched": {"relaxations by the learned potential": 88, "constitutions ranked by DFT": 1, "forms that DFT began to relax": 1}, "its_clusters_with_outer_waters": [{"hydrogen_bonds_given_to_the_outer_waters": 1, "hydrogen_bonds_taken_from_them": 2, "ωB97M-V_charge_on_them_e": 0.17, "ωB97M-V_chemical_potential_less_that_with_no_outer_waters_kJ_per_mol": -12.1}, {"hydrogen_bonds_given_to_the_outer_waters": 1, "hydrogen_bonds_taken_from_them": 1, "ωB97M-V_charge_on_them_e": 0.16, "ωB97M-V_chemical_potential_less_that_with_no_outer_waters_kJ_per_mol": -9.1}, {"hydrogen_bonds_given_to_the_outer_waters": 1, "hydrogen_bonds_taken_from_them": 2, "ωB97M-V_charge_on_them_e": 0.17, "ωB97M-V_chemical_potential_less_that_with_no_outer_waters_kJ_per_mol": -8.6}]}, {"species": "[ReO₂F₃(H₂O)]", "spin": "singlet", "coordination_number": 6, "shape": "distorted octahedral", "opposite_each_other": ["F and F", "F and O", "H₂O and O"], "bonds_to_the_centre": [{"donor": "F", "B3LYP-D4_lengths_Å": [1.882, 1.884, 1.936], "ωB97M-V_bond_orders": [0.62, 0.62, 0.5]}, {"donor": "O", "B3LYP-D4_lengths_Å": [1.685, 1.695], "ωB97M-V_bond_orders": [1.79, 1.74]}, {"donor": "H₂O", "B3LYP-D4_lengths_Å": [2.249], "ωB97M-V_bond_orders": [0.23]}], "ωB97M-V_charges_e": {"Re": 2.38, "F, on average": -0.53, "O, on average": -0.48, "H₂O": 0.17}, "most_positive_proton": {"on": "O", "ωB97M-V_charge_e": 0.45, "B3LYP-D4_bond_length_Å": 0.973}, "ωB97M-V_levels_eV": {"highest filled": -12.415, "lowest empty": -1.734}, "ωB97M-V_dipole_D": 5.8, "ωB97M-V_SMD_solvation_energy_kJ_per_mol": -63.1, "CCSD_T1_diagnostic": 0.0212, "B3LYP-D4_zero_point_energy_kJ_per_mol": 100.4, "symmetry_number": 1, "searched": {"relaxations by the learned potential": 176, "constitutions ranked by DFT": 4, "forms that DFT began to relax": 5}, "B3LYP-D4_harmonic_wavenumbers_cm⁻¹": "148 154 189 215 233 235 258 296 329 336 384 402 540 614 628 683 985 1040 1582 3724 3802", "B3LYP-D4_atoms_Å": "Re 0.000 0.000 0.000; F 0.175 -1.707 -0.773; F 0.141 1.400 1.252; F 1.801 -0.381 0.600; O -1.695 -0.028 0.006; O 0.375 0.910 -1.367; O -0.266 -1.230 1.864; H 0.464 -1.287 2.505; H -1.090 -1.130 2.372", "its_clusters_with_outer_waters": [{"hydrogen_bonds_given_to_the_outer_waters": 2, "hydrogen_bonds_taken_from_them": 1, "ωB97M-V_charge_on_them_e": 0.23, "B3LYP-D4_bonds_to_the_centre_Å": {"F": [1.889, 1.913, 1.95], "O": [1.696, 1.697], "H₂O": [2.094]}, "ωB97M-V_chemical_potential_less_that_with_no_outer_waters_kJ_per_mol": 7.7}], "the_first_cluster's_B3LYP-D4_atoms_Å": "Re 0.000 0.000 0.000; F -0.619 -0.854 1.568; F 0.835 1.187 -1.246; F 1.525 0.480 1.116; O -1.508 0.026 -0.777; O 0.743 -1.378 -0.653; O -0.635 1.770 0.921; H -0.070 2.404 1.470; H -1.507 2.253 0.659; O -5.032 1.798 0.858; H -5.405 2.060 1.713; H -5.698 2.093 0.183; O -2.388 6.298 -2.470; H -2.028 6.663 -1.623; H -1.837 6.679 -3.193; O 0.585 3.638 2.252; H -0.170 4.274 2.177; H 0.682 3.461 3.201; O -1.389 7.221 -0.094; H -1.498 6.515 0.590; H -1.885 7.981 0.248; O -2.653 3.592 -2.306; H -2.457 4.557 -2.409; H -1.930 3.099 -2.762; O -2.718 3.080 0.315; H -3.576 2.625 0.528; H -2.718 3.261 -0.667; O -5.309 3.740 -3.047; H -5.350 4.724 -3.003; H -4.364 3.552 -2.838; O -6.775 2.577 -1.088; H -7.414 3.236 -0.775; H -6.256 3.038 -1.801; O -5.088 6.520 -2.894; H -5.495 6.918 -2.110; H -4.116 6.514 -2.706; O -0.873 7.385 -4.523; H -1.353 7.359 -5.366; H -0.062 6.880 -4.692; O -0.676 2.091 -3.496; H -0.075 1.797 -2.787; H -0.109 2.575 -4.117; O -1.650 5.156 1.716; H -2.144 4.436 1.244; H -2.200 5.394 2.478"}], "run_times": ["a search by a learned potential (OrbMol-v2, with a cheap continuum), with single points and forces by B3LYP-D4 in C-PCM water in PySCF, 2 runs (9 to 10 atoms): 77 to 130 s each on 8 vCPUs (Intel Xeon).", "relaxation of the likeliest forms by B3LYP-D4 in C-PCM water, in PySCF, 4 runs (2 to 10 atoms): 16 to 201 s each on 4 vCPUs (AMD EPYC).", "a search by a learned potential (OrbMol-v2, with a cheap continuum), with single points by B3LYP-D4 in C-PCM water in PySCF, 2 runs (2 to 3 atoms): 18 to 21 s each on 8 vCPUs (AMD EPYC).", "vibrations by B3LYP-D4 in C-PCM water, in PySCF, 4 runs (2 to 10 atoms): 5 to 254 s each on 4 vCPUs (AMD EPYC).", "def2-TZVPD single points in PySCF, in four functionals in SMD water, and in ωB97M-V also in C-PCM and a vacuum, 6 runs (2 to 10 atoms): 9 to 214 s each on 4 vCPUs (AMD EPYC).", "a search of outer waters by a learned potential (OrbMol-v2, with a cheap continuum), 5 runs (38 to 46 atoms): 374 to 847 s each on 32 vCPUs (AMD EPYC, Intel Xeon).", "relaxation with outer waters by B3LYP-D4 in C-PCM water, in PySCF, 7 runs (38 to 46 atoms): 313 to 3,769 s each on 16 vCPUs (AMD EPYC, Intel Xeon).", "a search of outer waters by a learned potential (OrbMol-v2, with a cheap continuum), with a closed-shell stand-in for the centre, 2 runs (45 to 46 atoms): 779 to 1,204 s each on 32 vCPUs (AMD EPYC).", "vibrations with outer waters by B3LYP-D4 in C-PCM water, in PySCF, 5 runs (38 to 45 atoms): 856 to 1,247 s each on 32 vCPUs (AMD EPYC, Intel Xeon).", "def2-TZVPD single points in PySCF, in three functionals in SMD water, 3 runs (38 atoms): 551 to 857 s each on 8 vCPUs (AMD EPYC, Intel Xeon).", "def2-TZVPD single points in PySCF, in three functionals in SMD water (45 atoms): 1,144 s on 16 vCPUs (AMD EPYC)."]}